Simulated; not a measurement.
{"formula": "Co3Mn3Ti2O16", "space_group": "Cm", "property": "altermagnetism and spin splitting", "method": {"name": "r²SCAN+U (U = 2.3 eV on Co, 1.7 eV on Mn and 1.4 eV on Ti)", "program": "dft", "known_error": "Its classing of a given order agreed with a second analysis for all 137 antiferromagnets in our tests, so it is as sure as the calculated order and structure."}, "notes": ["The remaining notes are on the crystal's structure and ground state.", "In our tests on oxides, the gap in r²SCAN with a U missed measured ones by 0.5 eV on average, and was about as often too wide as too narrow.", "r²SCAN+U can choose the wrong magnetic order, or give one to a crystal that really has none."], "values": {"is_altermagnet": false, "largest_spin_moment_within_a_sphere_μB": 2.61}, "structure": {"cell": {"a": 9.737, "b": 5.632, "c": 8.908, "beta": 90.79}, "sites": [["Co", "2a", 0, 0, 0], ["Co", "4b", 0.0842, 0.2517, 0.499], ["Mn", "2a", 0.3361, 0, 0.4967], ["Mn", "4b", 0.2511, 0.2524, 0.9963], ["Ti", "2a", 0.5013, 0, 0.2182], ["Ti", "2a", 0.8363, 0, 0.7162], ["O", "2a", 0.0059, 0, 0.6052], ["O", "2a", 0.1674, 0, 0.3921], ["O", "2a", 0.1669, 0, 0.892], ["O", "2a", 0.3343, 0, 0.111], ["O", "2a", 0.5015, 0, 0.6077], ["O", "2a", 0.6493, 0, 0.3834], ["O", "2a", 0.686, 0, 0.8735], ["O", "2a", 0.8338, 0, 0.1075], ["O", "4b", 0.085, 0.2448, 0.1083], ["O", "4b", 0.2496, 0.2476, 0.609], ["O", "4b", 0.4103, 0.2798, 0.8782], ["O", "4b", 0.4293, 0.2237, 0.3771]], "relaxed_in": "r²SCAN+U (U = 2.3 eV on Co, 1.7 eV on Mn and 1.4 eV on Ti)", "starting_structure": "a calculated one from the Materials Project"}, "ground_state": {"method": "r²SCAN+U", "program": "dft", "energy_above_hull_meV_per_atom": 117, "magnetic_order": "antiferromagnetic"}, "notes_on_the_results": {"notes": ["In the calculated order, spins are parallel out to 2.80 Å, and opposed in all of the Co1–Mn2 pairs at 2.83 Å and in all of the Co2–Mn1 pairs at 2.83 Å. An element's sites are numbered as they come in the structure. The real crystal's pattern can be another.", "It isn't an altermagnet, since a translation takes one spin's atoms to the other's, which makes the two spins' bands the same at every k-point. None of the orders that were searched is one."]}}